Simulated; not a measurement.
{"formula": "ZnVF6", "space_group": "C2/m", "property": "refractive index and optical absorption", "method": {"name": "r²SCAN+U by independent particles, moved to HSE06's gap, without excitons, local fields, phonons or spin–orbit coupling", "program": "dft", "known_error": "We have no test on magnets, and in our tests on 54 other crystals with direct gaps over 1.2 eV, it missed the refractive index measured below the gap by 3% on average."}, "notes": ["The onsets share the error of HSE06's gap. In our tests on 44 magnetic insulators of 3d metals, HSE06 missed the measured gap, mostly an edge of absorption, by 0.7 eV on average, and was usually too wide.", "Coordinates of k are in the reciprocal axes of the conventional cell.", "The remaining notes are on the crystal's structure and ground state.", "In our tests on five chlorides and bromides, the gap in r²SCAN with a U was up to 1.5 eV too narrow. We have tested no fluoride, whose gap may be several eV too narrow.", "r²SCAN+U can choose the wrong magnetic order, or give one to a crystal that really has none.", "A U can give moments to a compound with one d electron that really has none, as it does the metal SrVO₃, and VO₂, whose ions really pair."], "caution": "Some of these results are doubtful; see the notes after them.", "values": {"refractive_index_at_long_wavelengths": 1.58, "electronic_permittivity": 2.51, "refractive_index_at_589_nm": 1.61, "refractive_index_at_589_nm_by_polarisation": {"at 49° from a": 1.59, "at 14° from c": 1.62, "along b": 1.62}, "birefringence_at_long_wavelengths": 0.031, "birefringence_at_589_nm": 0.033, "abbe_number": 35, "onset_of_direct_absorption_at_1_per_μm_eV": 3.4, "onset_above_band_gap_eV": 0.06, "onset_of_direct_absorption_at_10_per_μm_eV": 6.12, "direct_absorption_at_589_nm_per_μm": 0, "efficiency_of_an_ideal_solar_cell_0.5_μm_thick_by_direct_absorption_percent": 0.8}, "structure": {"cell": {"a": 8.975, "b": 5.497, "c": 5.164, "beta": 124.89}, "sites": [["Zn", "2a", 0, 0, 0], ["V", "2d", 0, 0.5, 0.5], ["F", "4i", 0.2592, 0, 0.1456], ["F", "8j", 0.0549, 0.2604, 0.3198]], "relaxed_in": "r²SCAN+U (U = 1 eV on V)", "starting_structure": "a calculated one from the Alexandria database"}, "ground_state": {"method": "r²SCAN+U", "program": "dft", "energy_above_hull_meV_per_atom": 5, "magnetic_order": "ferromagnetic", "kind_of_order_is_decided_in_this_method": false}, "notes_on_the_results": {"notes": ["Every transition is moved up by 1.91 eV, which makes the least direct gap 3.35 eV, as in HSE06. That is also its band gap, to within 0.02 eV.", "The transition across r²SCAN+U's least direct gap, at a point near k = (0.71, 0.29, −0.43), is forbidden or nearly so: its Kane energy 2|p|²/m is under 0.01 eV. No transition at that point up to 3.0 eV higher has a mean Kane energy of 1 eV.", "The polarisations' onsets lie close together: their spread, from where one reaches 1 per μm to where all do, is 0.07 eV.", "Up to 10 eV, the mean ε₂, smoothed by 0.1 eV, has peaks of 0.43 at 5.5 eV, 2.2 at 6.6 eV, 2.3 at 7.1 eV and 3.0 at 8.6 eV.", "The shift exceeds the gap that it corrects, so the strength of the absorption near the edge is uncertain. Where that absorption is strong, the index is uncertain too, even at long wavelengths. In a magnet one shift for all transitions is crude, and those within an ion's own shell, which colour many such crystals, are missing.", "The remaining notes are on the crystal's structure and ground state.", "The crystal lies 5 meV per atom above another structure of this formula, one from the Materials Project in space group P-1.", "The magnetic order is undecided, since the lowest states are too close to rank with confidence."]}, "run_times": {"this_property": ["HSE06 single point with band energies (8 atoms, 4×4×4 k-mesh, bands at 2 k-points, spin-polarised): 25 s on 16 vCPUs (AMD EPYC).", "r²SCAN+U single point with independent-particle optics (8 atoms, 384 k-points, 96-point k-mesh for the optics, 63 bands, k·p interpolation between the k-points, spin-polarised): 37 s on 16 vCPUs (Intel Xeon).", "r²SCAN+U single point with independent-particle optics (8 atoms, 384 k-points, 1 k-point for the optics, 16 empty bands, spin-polarised): 21 s on 16 vCPUs (Intel Xeon).", "Together these used 22 vCPU-minutes."]}}